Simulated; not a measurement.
{"formula": "Y2Ti2Ge2N", "space_group": "I4/mmm", "property": "orbital make-up of the electronic states", "method": {"name": "r²SCAN, with Löwdin's projections of the states", "program": "our DFT code", "known_error": "In our tests on 61 crystals, our DFT code and VASP agreed within 0.05 eV on a centre and 1 point on a share nine times in ten, but another choice of orbitals often changes a share by 10 to 60% of itself, and typically moves a centre by 0.1 eV, or by 0.3 for an early metal's d and 0.7 for a metal's p."}, "notes": ["Our DFT code projects the states on free atoms' orbitals, made orthogonal by Löwdin's method, and our own script averages over energy, so counts and shares are approximate.", "A shell's centre is the mean energy of the middle 80% of its filled states, over all its element's atoms, and its marks are the means around their 10% and 90% points. Its count includes its share of the bonds, so a formally empty shell has one too.", "What a shell has below the lowest energy that is counted, as in the 2s bands of N, O and F, is left out, so its count can be short.", "Energies are from the Fermi level, and states are counted down to −12 eV, or −17 for Ge 4s. A shell may have gaps between its marks, so its centre is a mean and needn't be a level. Weight in a distant band can pull a mark far out, and the centre too.", "Densities of states are of both spins, and are converged to about 5%, except beside narrow peaks and in dips. Those at the Fermi level are averaged over about 0.1 eV, so beside a steep edge they take in its tail.", "The rest of the states lies in shells that aren't named, such as most elements' outer s, or in no orbital, as between the atoms. Most metals' empty p shells aren't projected on, so their neighbours' counts and shares take in part of that weight.", "The d shell of Y is wide enough to take in part of the neighbours' states, so its weight in the filled states and at the Fermi level can be too high.", "The remaining notes are on the crystal's structure and ground state.", "r²SCAN can give a metal moments that are too large, or that the real one lacks, and can choose the wrong order."], "caution": "The crystal's structure or ground state is in some doubt; see the notes after the results.", "structure": {"cell": {"a": 4.123, "c": 15.04}, "sites": [["Y", "4e", 0, 0, 0.1679], ["Ti", "4c", 0, 0.5, 0], ["Ge", "4e", 0, 0, 0.3726], ["N", "2a", 0, 0, 0]], "relaxed_in": "r²SCAN", "starting_structure": "a calculated one from the Alexandria database"}, "values": {"filled_shells": {"Y 4d": {"electrons_per_atom": 2.0, "centre_eV": -2.58, "lower_mark_eV": -7.4, "upper_mark_eV": -0.5}, "Ti 3d": {"electrons_per_atom": 2.7, "centre_eV": -2.52, "lower_mark_eV": -6.0, "upper_mark_eV": -0.3}, "Ge 4s": {"electrons_per_atom": 1.4, "centre_eV": -9.0, "lower_mark_eV": -9.6, "upper_mark_eV": -7.3}, "Ge 4p": {"electrons_per_atom": 3.3, "centre_eV": -2.67, "lower_mark_eV": -4.3, "upper_mark_eV": -1.5}, "N 2p": {"electrons_per_atom": 4.2, "centre_eV": -5.01, "lower_mark_eV": -6.1, "upper_mark_eV": -3.5}}, "states_at_the_fermi_level_per_eV_per_atom": 0.54, "mean_states_per_eV_per_atom_in_ranges_from_the_fermi_level": {"−1.5 to 0 eV": 0.36, "−0.3 to 0 eV": 0.42, "0 to 0.3 eV": 0.97, "0 to 1.5 eV": 0.72}, "shares_at_the_fermi_level_percent": {"Ti 3d": 54, "Y 4d": 25, "Ge 4p": 12, "N 2p": 3, "Ge 4s": 1, "the rest": 5}, "states_at_the_fermi_level_per_eV_per_atom_of_its_element": {"Y 4d": 0.48, "Ti 3d": 1.03, "Ge 4s": 0.01, "Ge 4p": 0.24, "N 2p": 0.12}}, "ground_state": {"method": "r²SCAN", "program": "our DFT code", "energy_above_hull_meV_per_atom": 4, "magnetic_order": "ferromagnetic", "kind_of_order_is_decided_in_this_method": false}, "notes_on_the_results": {"notes": ["Within 1.5 eV of the Fermi level the density of states, per eV and atom and averaged over about 0.1 eV, is highest (1.13) at +0.20 eV. It stays above half of that from +0.03 to +0.58 eV. Within 1.5 eV of the Fermi level it is lowest (0.20) at −1.40 eV.", "The remaining notes are on the crystal's structure and ground state.", "The magnetic order is undecided, since the lowest states are too close to rank with confidence."]}, "run_times": {"this_property": ["Our DFT code, r²SCAN single point with density of states, 4 runs (7 atoms, 17×17×17 k-mesh for the density of states, spin-polarised): from 59 s (9×9×9 k-mesh) to 4.3 min (14×14×14 k-mesh) on 16 vCPUs, summing to 8.8 min."]}}